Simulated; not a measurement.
{"property": "how strain changes a hop's barrier", "host": "hexagonal La2O3", "formula": "La2O3", "defect": "an interstitial Ni", "symbol": "Ni_i", "method": "Plane-wave PAW DFT, in a supercell of 120 sites with one k-point away from Γ, Gaussian smearing of 0.01 eV and no symmetry, at 0 K and without vibrations, dispersion or spin–orbit coupling. The starts are the lowest form and the highest saddle of the lowest path for long-range travel that a search with elastic bands had found in r²SCAN, without strain and with an older build. r²SCAN relaxed the atoms to 0.005 eV/Å without strain, and to 0.01 at each strain of the series. The saddle, to twice those forces, came from a minimum-mode search that tested its curvature and order once but not its ends, and was mostly followed by relaxations across that mode and our own Newton steps along it. HSE06 and PBEsol each moved the atoms again, without strain. Each method has its own lattice and elastic constants, and its cutoff's middle is 570 eV in r²SCAN, 510 eV in HSE06 and 510 eV in PBEsol. Each relaxed cell was searched for lower electronic states. A strained one starts from the unstrained structure and magnetic order, so another form may come lower under strain. Dipoles come from the stress less the perfect supercell's, averaged over the defect's own symmetry.", "known_error": "This kind missed its check against measurements. The main methods missed five measured migration volumes, all small, by 93% of their mean size on average. Only one was in a host with a gap, germanium, where r²SCAN has the right sign but over twice the size. No saddle's anisotropy was checked. A migration volume can depend on the supercell's size, mostly in oxides and Ge. In r²SCAN a larger supercell changed 13 of 77 migration volumes by over 10% and 0.5 Å³, with a median of 19% among those. Ten of them were among the 32 in oxides, and two among the five in Ge.", "definitions": "Strain and stress are positive in tension. The conventional cell's a lies along x and its b in the plane of x and y, and tensors are listed as xx, yy, zz, yz, xz and xy. The elastic dipole is minus the formation energy's slope in the strain, with the atoms' chemical potentials fixed. The relaxation volume is that energy's slope in the pressure, where 1 Å³ is 6.24 meV/GPa. It's the crystal's change of volume at a fixed number of sites. An atom's listed neighbours are only its nearest, and may leave out bonds that are over about a tenth longer. The barrier is the saddle's energy over the lowest form's, which needn't lie beside it, and leaves out the defect's formation. The migration dipole is the saddle's less the mean over the lowest form's orientations, and a positive migration volume means that pressure raises the barrier. Under biaxial strain the crystal is a film on the named plane with a free face, and under uniaxial stress a bar along the named direction with free sides, both by linear elasticity. Slopes are for the printed orientation under each equivalent plane or direction. The series takes at each sign the one that lowers the energy most, as if the defect could turn, and does so for the form and the saddle separately, so it gives the easiest copy of this hop, which needn't be enough for long-range travel. The barrier's slopes hold only while a strain splits the lowest form's orientations by less than kT.", "notes": ["This charge needn't be the stable one at a given Fermi level.", "The series changes the barrier by more than the margin at which the search met another saddle on this path and another path's top. No such rival was strained, so at the larger strains this needn't be the barrier to travel.", "Without strain, one such path runs only within one plane, or any equivalent one, and the search found none as low that spreads further."], "host_crystal": {"space_group": "P-3m1", "a_b_c_Å": {"r²SCAN": [3.935, 3.935, 6.127], "HSE06": [3.919, 3.919, 6.139], "PBEsol": [3.906, 3.906, 6.041]}, "volume_per_atom_Å3": {"r²SCAN": 16.43, "HSE06": 16.33, "PBEsol": 15.97}, "bulk_modulus_GPa": {"r²SCAN": 116, "HSE06": 117, "PBEsol": 117}, "elastic_constants_in_r²SCAN_GPa": {"C11": 212, "C12": 127, "C13": 85, "C14": 31, "C24": -31, "C33": 134, "C44": 64, "C56": 31, "C66": 43}, "band_gap_eV": {"r²SCAN": 4.23, "HSE06": 5.28, "PBEsol": 3.77}, "gap_under_pressure_meV_per_GPa": {"r²SCAN": 1.8, "HSE06": 5.2, "PBEsol": 2.1}}, "lowest_form": {"charge": 0, "net_spin_μB": 0, "structure_in_r²SCAN": {"point_group_within_0.1_Å": "m", "in_words": "One Ni lies between the sites, with 2 O at 1.77 to 1.89 Å, 2 La at 2.48 Å and 1 La at 2.75 Å. The host's other largest moves are O by 0.65 Å, La by 0.37 Å and La by 0.35 Å.", "nearest_atoms_Å": ["Ni 0.00 0.00 0.00", "O 1.22 0.71 1.08", "O -1.16 -0.67 -1.33", "La -1.45 1.83 -0.83", "La 0.85 -2.17 -0.84", "La -1.27 -0.72 2.33"]}, "Bader_charges_and_volumes_in_r²SCAN": "Ni +0.14 e and 13.7 Å³; the perfect host's La +2.09 e and 18.8 Å³; the perfect host's O -1.39 e and 14.8 Å³", "elastic_dipole_eV": {"r²SCAN": [15.5, 18.5, 12.5, 0.8, 1.3, -2.6], "HSE06": [16.3, 19.4, 13.3, 0.8, 1.3, -2.7], "PBEsol": [15.4, 18.5, 12.7, 0.8, 1.3, -2.7]}, "relaxation_volume_Å3": {"r²SCAN": 19.6, "HSE06": 20.6, "PBEsol": 19.5}}, "saddle": {"charge": 0, "net_spin_μB": 0, "structure_in_r²SCAN": {"point_group_within_0.1_Å": "1", "in_words": "One Ni has 2 O at 1.90 to 1.91 Å, 2 La at 2.44 to 2.55 Å and 1 La at 2.88 Å, and lies 1.16 Å from a site of O, which in the perfect crystal has 4 neighbours at a mean 2.39 Å. One O has 1 Ni at 1.90 Å, 3 La at 2.34 to 2.48 Å and 1 La at 2.64 Å, and lies 0.96 Å from a site of O, which in the perfect crystal has 4 neighbours at a mean 2.39 Å. The host's other largest moves are La by 0.54 Å, O by 0.40 Å, La by 0.34 Å and O by 0.31 Å.", "nearest_atoms_Å": ["O 0.41 0.03 -0.85", "Ni -0.41 -0.03 0.85", "O -1.41 1.19 1.93", "La 0.50 -2.30 -0.69", "La 2.43 1.27 -0.52", "La 0.59 0.18 3.07", "La -1.65 1.42 -0.84", "La 0.44 0.14 -3.49", "O 2.69 -1.15 -2.15", "O -1.83 -1.16 -2.25"]}, "Bader_charges_and_volumes_in_r²SCAN": "Ni +0.25 e and 14.3 Å³; O -1.32 e and 11.9 Å³", "elastic_dipole_eV": {"r²SCAN": [10.2, 8.8, 12.7, 1.0, 2.9, -0.6], "HSE06": [10.4, 9.1, 12.9, 1.0, 3.0, -0.7], "PBEsol": [10.4, 9.1, 13.2, 0.6, 3.2, -0.6]}, "relaxation_volume_Å3": {"r²SCAN": 15.9, "HSE06": 16.0, "PBEsol": 16.5}}, "hop": {"largest_moves_between_its_ends": "Ni by (0.1, -1.2, -0.1) Å and O by (0.1, -0.1, -1.1) Å", "barrier_eV": {"r²SCAN": 0.69, "HSE06": 0.77, "PBEsol": 0.61}, "migration_dipole_eV": {"r²SCAN": [-6.8, -8.2, 0.1, 1.0, 2.9, -0.6], "HSE06": [-7.5, -8.7, -0.5, 1.0, 3.0, -0.7], "PBEsol": [-6.6, -7.9, 0.5, 0.6, 3.2, -0.6]}, "migration_volume_Å3": {"r²SCAN": -3.7, "HSE06": -4.7, "PBEsol": -3.0}, "slopes_of_the_barrier": {"meV_per_%_of_biaxial_strain": {"(0 0 1)": {"r²SCAN": 152, "HSE06": 156, "PBEsol": 152}}, "meV_per_%_of_strain_under_uniaxial_stress": {"[1 0 0]": {"r²SCAN": 26, "HSE06": 25, "PBEsol": 24}, "[1 1 0]": {"r²SCAN": 59, "HSE06": 61, "PBEsol": 62}, "[0 1 0]": {"r²SCAN": 2, "HSE06": -7, "PBEsol": 4}}}, "classical_rates_with_an_assumed_prefactor_of_1e13_per_s": {"at_400_°C": {"log10_of_hops_per_s": {"r²SCAN": 7.9, "HSE06": 7.3, "PBEsol": 8.4}, "factor_at_1_GPa_of_pressure": {"r²SCAN": 1.5, "HSE06": 1.7, "PBEsol": 1.4}, "range_of_the_methods_in_decades": 1.1}}}, "agreement_of_the_methods": "Each of the defect's volumes and slopes has 3 methods. Of the 6 that aren't close to zero, they agree on every sign, and their range is a median 5% of the largest size.", "series_in_r²SCAN": {"hydrostatic_pressure": {"volume_change_%": [-1.5, 0.0, 1.5], "pressure_GPa": [1.79, 0.0, -1.68], "lowest_form": {"change_in_formation_energy_meV": [216, 0, -210], "mean_distance_from_Ni_to_its_2_nearest_O_Å": [1.825, 1.829, 1.834]}, "saddle": {"change_in_formation_energy_meV": [177, 0, -169], "mean_distance_from_Ni_to_its_2_nearest_O_Å": [1.891, 1.902, 1.912]}, "barrier_eV": [0.649, 0.688, 0.729]}, "biaxial_strain_on_(0 0 1)": {"strain_%": [-2.0, -1.0, 0.0, 1.0, 2.0], "stress_GPa": [-5.02, -2.41, 0.0, 2.2, 4.2], "volume_change_per_unit_strain": 0.73, "lowest_form": {"change_in_formation_energy_meV": [351, 178, 0, -184, -376], "mean_distance_from_Ni_to_its_2_nearest_O_Å": [1.83, 1.83, 1.829, 1.83, 1.83]}, "saddle": {"change_in_formation_energy_meV": [27, 22, 0, -37, -89], "mean_distance_from_Ni_to_its_2_nearest_O_Å": [1.898, 1.9, 1.902, 1.904, 1.908]}, "barrier_eV": [0.363, 0.531, 0.688, 0.835, 0.975]}, "uniaxial_stress_along_[1 0 0]_unless_another_is_named": {"strain_%": [-1.0, 0.0, 1.0], "stress_GPa": [-0.89, 0.0, 0.87], "volume_change_per_unit_strain": 0.14, "lowest_form": {"direction": ["[1 0 0]", null, "[0 1 0]"], "change_in_formation_energy_meV": [4, 0, -95], "mean_distance_from_Ni_to_its_2_nearest_O_Å": [1.828, 1.829, 1.827]}, "saddle": {"direction": ["[1 1 0]", null, "[0 1 0]"], "change_in_formation_energy_meV": [-27, 0, -35], "mean_distance_from_Ni_to_its_2_nearest_O_Å": [1.903, 1.902, 1.901]}, "barrier_eV": [0.657, 0.688, 0.748]}}, "run_times": ["r²SCAN relaxation and search for lower states of the perfect supercell, in the DFT code (120 atoms): 177 s on 8 vCPUs (AMD EPYC).", "r²SCAN relaxation and search for lower states, in the DFT code (121 atoms): 347 s on 8 vCPUs (AMD EPYC).", "r²SCAN relaxations and searches for lower states under strain of the perfect supercell, in the DFT code, 5 runs (120 atoms): 315 to 698 s each on 8 vCPUs (AMD EPYC).", "r²SCAN relaxations and searches for lower states under strain, in the DFT code (121 atoms): 15,126 s on 8 vCPUs (Intel Xeon).", "r²SCAN saddle search and search for lower states, in the DFT code (121 atoms): 1,460 s on 8 vCPUs (Intel Xeon).", "r²SCAN saddle searches and searches for lower states under strain, in the DFT code (121 atoms): 4,603 s on 8 vCPUs (Intel Xeon).", "HSE06 relaxation and search for lower states of the perfect supercell, in the DFT code (120 atoms): 48 s on one H200.", "HSE06 relaxation and search for lower states, in the DFT code (121 atoms): 41 s on one H100.", "HSE06 saddle search and search for lower states, in the DFT code (121 atoms): 44 s on one H100.", "PBEsol relaxation and search for lower states of the perfect supercell, in the DFT code (120 atoms): 154 s on 8 vCPUs (AMD EPYC).", "PBEsol relaxation and search for lower states, in the DFT code (121 atoms): 598 s on 8 vCPUs (Intel Xeon).", "PBEsol saddle search and search for lower states, in the DFT code (121 atoms): 212 s on 8 vCPUs (AMD EPYC)."]}